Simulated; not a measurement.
{"formula": "RbZnMoF6", "space_group": "Imma", "property": "electric field gradients and quadrupole couplings", "method": {"name": "r²SCAN+U (U = 2.7 eV on Mo)", "program": "dft", "known_error": "In our tests on 74 crystals, none a known magnet or with a U, 83 quadrupole couplings lay typically 10% from the measured ones, but small ones can be far off, and in four salts with nearly degenerate d orbitals Fe's Mössbauer splittings were mostly 1.6 to 3 times too large."}, "notes": ["The gradients are for atoms at rest. Vzz is the tensor's principal value of largest size. A coupling is the size of eQVzz/h, for the isotope's tabulated quadrupole moment Q (Stone, IAEA, INDC(NDS)-0833, 2021). A site's number counts its element's sites in the structure's order.", "The gradients are those of the magnetic state, whose order, uneven filling of the orbitals or slight distortion can give a site a gradient or an asymmetry that the structure's symmetry forbids. Where it makes a site's atoms differ, the largest is given. An NQR line leaves out the hyperfine field of that order, which would split it.", "The remaining notes are on the crystal's structure and ground state.", "The gap in r²SCAN+U may be too narrow, but a U on Mo or W can also open a gap in a crystal that is really a metal.", "r²SCAN+U can choose the wrong magnetic order, or give one to a crystal that really has none."], "caution": "Some of these results are doubtful; see the notes after them.", "values": {"sites": {"Rb": {"Vzz_1e21_V_per_m2": -1.39, "asymmetry": 0.77, "isotope": "87Rb", "quadrupole_coupling_size_MHz": 4.49, "highest_NQR_line_MHz": 2.46}, "Zn": {"Vzz_1e21_V_per_m2": -4.63, "asymmetry": 0.07, "Vzz_axis": "towards a neighbouring F", "isotope": "67Zn", "quadrupole_coupling_size_MHz": 13.7, "highest_NQR_line_MHz": 4.09}, "Mo": {"Vzz_1e21_V_per_m2": 4.84, "asymmetry": 0.96, "isotope": "95Mo", "quadrupole_coupling_size_MHz": 2.58, "highest_NQR_line_MHz": 0.686}, "F1": {"Vzz_1e21_V_per_m2": 9.02, "asymmetry": 0.4}, "F2": {"Vzz_1e21_V_per_m2": 9.02, "asymmetry": 0.56}, "F3": {"Vzz_1e21_V_per_m2": 7.99, "asymmetry": 0.48}}}, "structure": {"cell": {"a": 7.384, "b": 7.574, "c": 10.726}, "sites": [["Rb", "4e", 0, 0.25, 0.573], ["Zn", "4c", 0.25, 0.25, 0.25], ["Mo", "4a", 0, 0, 0], ["F", "4e", 0, 0.25, 0.3054], ["F", "4e", 0, 0.25, 0.9193], ["F", "16j", 0.2113, 0.0577, 0.1176]], "relaxed_in": "r²SCAN+U (U = 2.7 eV on Mo)", "starting_structure": "a calculated one from the Alexandria database"}, "ground_state": {"method": "r²SCAN+U", "program": "dft", "energy_above_hull_meV_per_atom": 5, "magnetic_order": "ferromagnetic", "kind_of_order_is_decided_in_this_method": false}, "notes_on_the_results": {"notes": ["Among the atoms of Zn, Vzz lies along 2 different directions.", "Where the asymmetry is near 1, Vzz's sign and axis say little.", "The remaining notes are on the crystal's structure and ground state.", "The magnetic order is undecided, since the lowest states are too close to rank with confidence.", "The gap depends on the order: in r²SCAN+U and on the same k-points, another state, with opposed spins and no net moment, has a gap that is 0.29 eV wider."]}, "run_times": {"this_property": ["r²SCAN+U single point with electric field gradients (18 atoms, 128 k-points, spin-polarised): 11 s on 16 vCPUs (AMD EPYC)."]}}